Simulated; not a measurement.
{"formula": "ThPaO4", "space_group": "R-3m", "property": "relaxed structure and formation energy", "method": {"name": "r²SCAN", "program": "dft", "known_error": "On compounds of Pa to Cm in our tests, with or without rVV10, it missed over 50 measured formation enthalpies by 0.07 to 0.08 eV per atom and 147 volumes by 2.2% on average. Its competing phases and elements may have used any of our builds. Put on one zero, their energies agreed within 0.13 meV per atom in nine of ten, but about one magnetic run in fifty ended in another state."}, "notes": ["A learned potential took the relaxation's first steps, and DFT finished it. No distortion of lower symmetry was looked for, except any that an order of spins or orbitals brings, so the crystal may be unstable against one.", "The values with spin–orbit coupling rest on a further run, with no atom moved and the spins started along c. All the others leave it out. With Pa to Cm we haven't tested the coupling's effect on the formation energy against measurement, and it can differ much between functionals and between programs.", "The hull is built from a list of measured and predicted phases of these elements, in the same method. Most of those were relaxed by a learned potential and then loosely by DFT, which in a few left the potential's cell as it was.", "In our tests the cohesive energies of Th to Cm missed by up to 1 eV per atom.", "The states at the Fermi level are averaged over about 0.1 eV.", "A label such as O1 counts that element's sites, in the structure's order.", "The formation energy is relative to fcc Th, tetragonal Pa and O₂ molecules.", "Few compounds of Pa have been made, so a missing competing phase is likelier than usual.", "A partly filled 5f shell has several states in r²SCAN, and a calculation can end in one that is up to 0.1 eV per atom above the lowest, with another gap and another ranking of the magnetic orders.", "The moments on protactinium are the spins alone, without the orbital moment, which opposes the spin and is usually as large or larger. The real moments on protactinium, and their order, may be quite different, or they may vanish.", "Thorium and protactinium have no stable isotopes, so this crystal is radioactive.", "r²SCAN can give a metal moments that are too large, or that the real one lacks, and can choose the wrong order."], "values": {"formation_energy_eV_per_atom": -3.996, "energy_above_hull_meV_per_atom": 17, "cohesive_energy_eV_per_atom": 7.94, "band_gap_eV": 0.0, "states_at_fermi_level_per_eV_per_atom": 0.3, "unenhanced_sommerfeld_coefficient_mJ_per_K2_per_mol_of_atoms": 0.7, "density_g_per_cm3": 10.3, "volume_Å3_per_atom": 14.17, "magnetic_order": "ferromagnetic", "kind_of_order_is_decided_in_this_method": true, "net_moment_μB_per_formula_unit": 1.0, "formation_energy_with_spin_orbit_eV_per_atom": -4.0, "band_gap_with_spin_orbit_eV": 0.0, "states_at_fermi_level_with_spin_orbit_per_eV_per_atom": 0.36, "dimensions_of_bonding": 3, "is_polar": false, "nearest_neighbours_Å": {"Pa–O": 2.37, "Th–O": 2.41}, "neighbours": {"Th": "8 O (6 at 2.41 and 2 at 2.43 Å) [ThO₈ cube]", "Pa": "8 O (2 at 2.37 and 6 at 2.39 Å) [PaO₈ cube]", "O1": "3 Pa at 2.39 Å and 1 Th at 2.43 Å", "O2": "1 Pa at 2.37 Å and 3 Th at 2.41 Å"}, "shortest_distances_of_other_pairs_Å": {"Th–Pa": 3.92, "Th–Th": 3.92, "Pa–Pa": 3.92}, "lowest_mixture_of_other_formulas": [{"formula": "PaO2", "space_group": "Fm-3m", "share_of_atoms": 0.5, "formation_energy_eV_per_atom": -3.833, "structure_is_from": "the Materials Project"}, {"formula": "ThO2", "space_group": "Fm-3m", "share_of_atoms": 0.5, "formation_energy_eV_per_atom": -4.194, "structure_is_from": "the Materials Project"}], "energy_above_that_mixture_meV_per_atom": 17}, "structure": {"cell": {"a": 3.918, "c": 19.188}, "sites": [["Th", "3a", 0, 0, 0], ["Pa", "3b", 0, 0, 0.5], ["O", "6c", 0, 0, 0.1266], ["O", "6c", 0, 0, 0.3767]], "relaxed_in": "r²SCAN", "before_relaxation": {"source": "a calculated one from the Alexandria database", "space_group": "R-3m", "cell": {"a": 3.923, "c": 19.238}, "sites": [["Th", "3a", 0, 0, 0], ["Pa", "3b", 0, 0, 0.5], ["O", "6c", 0, 0, 0.1268], ["O", "6c", 0, 0, 0.3771]]}}, "notes_on_the_results": {"notes": ["Through its 8 O, Th shares edges with 6 Th and 6 Pa. Through its 8 O, Pa shares edges with 6 Th and 6 Pa.", "Another structure of this formula, one built by analogy with a form of CePaO₄, in space group P4/mmm, lies 1 meV per atom below the crystal, which counts as a tie, and has nearly the same volume.", "A distortion to a lower symmetry strains the crystal by up to 0.2% and shifts atoms by up to 0.01 Å, which is averaged out in the structure that is given. Before that averaging, Pa has 8 O (4 at 2.37 and 4 at 2.40 Å).", "Its electrons could fill whole bands, but these overlap the next by at least 0.74 eV. r²SCAN puts the filled 5f levels of protactinium too high and the empty ones too low, which can close a gap, and then makes its magnetic order unreliable. Such salts are usually insulators, so the real crystal may well have a gap."]}, "run_times": {"relaxation_and_ground_state": ["The learned potential PET-MAD, first guess at the structure, which DFT may not use (6 atoms): 12 s on 4 vCPUs (AMD EPYC).", "r²SCAN single point, 7 runs (6 atoms): from 6 s (338 k-points, light settings) to 22 s (288 k-points, spin-polarised, light settings) on 4 vCPUs (Intel Xeon), summing to 1.9 min.", "r²SCAN single point, 14 runs (spin-polarised): from 7 s (12 atoms, 144 k-points, light settings) to 59 s (12 atoms, 600 k-points) on 16 vCPUs (Intel Xeon), summing to 5.2 min.", "r²SCAN relaxation (6 atoms, 500 k-points, spin-polarised, 7 steps): 37 s on 16 vCPUs (Intel Xeon).", "r²SCAN single point, 6 runs (spin-polarised): from 16 s (6 atoms, 256 k-points, light settings) to 61 s (6 atoms, 1,323 k-points) on 4 vCPUs (Intel Xeon), summing to 3.8 min.", "r²SCAN single point (12 atoms, 675 k-points, spin-polarised): 31 s on 16 vCPUs (AMD EPYC).", "r²SCAN relaxation, 5 runs (spin-polarised): from 18 s (24 atoms, 60 k-points, 5 steps) to 75 s (12 atoms, 120 k-points, 10 steps) on 16 vCPUs, summing to 3.4 min.", "r²SCAN single point with band energies, 3 runs (6 atoms, 1,183 k-points, spin-polarised): from 19 s (bands at 30 k-points) to 25 s (bands at 65 k-points) on 16 vCPUs (Intel Xeon), summing to 69 s.", "r²SCAN single point with density of states (6 atoms, 256 k-points, 2,048-point k-mesh for the density of states, spin-polarised): 14 s on 16 vCPUs (Intel Xeon).", "r²SCAN+SOC single point with density of states (6 atoms, 256 k-points, 2,048-point k-mesh for the density of states): 40 s on 16 vCPUs (Intel Xeon).", "Together these used 3.5 vCPU-hours."]}}